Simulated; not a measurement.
{"series": "on α-cristobalite SiO₂(101) with 4.9 single silanols per nm²: first MEt₃ binds at O–H and loses Et as C₂H₆; and in this step N₂H₄ replaces the grafted group's Et with NHNH₂, releasing C₂H₆", "what_changes": "the central atom M", "about": "These values are gathered from the members' own records, and the series may have further members that aren't given here. A pair of members is compared in the methods that have both. The methods disagree on it if two put it in opposite orders, each by more than any stated margin, and it's otherwise too close to tell if one is within that margin. Signs are counted likewise. A percentage is null where the mean size is within the margin. Agreement between methods doesn't show that they're right.", "quantities": [{"quantity": "the barrier from the lowest earlier minimum on the surface to the saddle, in eV", "methods_and_checks": ["Plane-wave PAW DFT on slabs in VASP 6.6.1, with no zero-point terms. A learned potential proposed the structures, r²SCAN+rVV10 converged them, and any other method is a single point on those. This sort of step missed our check against measurements. Against 4 measured apparent activation energies, of silanes with silica's OH and of water with Al–CH₃, with zero-point terms added, r²SCAN+rVV10 was off by 0.27 eV on average (31% of their mean size), and too low in 2. On the same structures the error was 0.26 eV (30%) in HSE06-D3(BJ), 0.28 eV (33%) in rev-vdW-DF2, 0.48 eV (56%) in RPBE. Of 5 differences over 0.3 eV between those cases, r²SCAN+rVV10 had the right sign in 3, and was off by 0.45 eV (55%) on average. One reference was measured in supercritical CO₂, and one is our slope through two measured rates. No barrier of a metal precursor, or on a nitride, was checked. As a rough test of energies, one molecule's ligand exchanges in r²SCAN+rVV10 released this share of a whole cycle's measured heat, which includes the film's condensation: 72% for Al₂O₃. These checks, and any counts of repeated searches, are from calculations in our DFT code, another code. On our DFT code's structures for 81 cases, VASP's barriers and energies differed from that code's by a mean 0.016 eV in r²SCAN+rVV10 (1.4% of their mean size), by 0.009 eV or less in HSE06-D3(BJ) and RPBE (under 1%), and by 0.031 eV in rev-vdW-DF2 (3%). In the 38 quickest of 64 cases that were repeated whole, r²SCAN+rVV10's values differed by a median 0.013 eV (1%). But three of those searches ended with another path or site, and had values up to fourfold, or 1.5 eV, apart. RPBE has no dispersion term, so can put a state that dispersion binds, as it does a large adsorbed molecule, far too high. The methods' agreement is therefore also counted without it. A value “on a cluster” is a hybrid's on the slab, corrected to the named method on a cluster that is cut from it, and so isn't independent of that hybrid's."], "members": [{"member": "Al", "r²SCAN+rVV10": 0.74, "CCSD(T) on a cluster": 1.04, "HSE06-D3(BJ)": 0.9, "rev-vdW-DF2": 0.72, "RPBE": 0.94, "ωB97M-V on a cluster": 1.0}, {"member": "Ga", "r²SCAN+rVV10": 1.14, "HSE06-D3(BJ)": 1.27, "rev-vdW-DF2": 1.13, "RPBE": 1.3, "ωB97M-V on a cluster": 1.35}], "agreement": {"margin": 0.03, "all methods but CCSD(T) on a cluster and RPBE and ωB97M-V on a cluster": {"on_each_member's_sign": {"agree": 2, "disagree": 0}, "on_each_pair's_order": {"agree": 1, "disagree": 0}}, "all methods": {"on_each_member's_sign": {"agree": 2, "disagree": 0}, "on_each_pair's_order": {"agree": 1, "disagree": 0}}, "HSE06-D3(BJ) against r²SCAN+rVV10": {"on_each_member's_sign": {"agree": 2, "disagree": 0}, "on_each_pair's_order": {"agree": 1, "disagree": 0}, "mean_difference": 0.145, "mean_absolute_difference_as_percent_of_the_mean_size": 15.4, "mean_absolute_difference_in_changes_between_members_as_percent_of_their_mean_size": 7.5}, "rev-vdW-DF2 against r²SCAN+rVV10": {"on_each_member's_sign": {"agree": 2, "disagree": 0}, "on_each_pair's_order": {"agree": 1, "disagree": 0}, "mean_difference": -0.015, "mean_absolute_difference_as_percent_of_the_mean_size": 1.6, "mean_absolute_difference_in_changes_between_members_as_percent_of_their_mean_size": 2.5}, "RPBE against r²SCAN+rVV10": {"on_each_member's_sign": {"agree": 2, "disagree": 0}, "on_each_pair's_order": {"agree": 1, "disagree": 0}, "mean_difference": 0.18, "mean_absolute_difference_as_percent_of_the_mean_size": 19.1, "mean_absolute_difference_in_changes_between_members_as_percent_of_their_mean_size": 10.0}, "ωB97M-V on a cluster against r²SCAN+rVV10": {"on_each_member's_sign": {"agree": 2, "disagree": 0}, "on_each_pair's_order": {"agree": 1, "disagree": 0}, "mean_difference": 0.235, "mean_absolute_difference_as_percent_of_the_mean_size": 25.0, "mean_absolute_difference_in_changes_between_members_as_percent_of_their_mean_size": 12.5}}}, {"quantity": "the largest rise on the whole way from the reactants to the products, any desorption included, in eV", "methods_and_checks": ["Plane-wave PAW DFT on slabs in VASP 6.6.1, with no zero-point terms. A learned potential proposed the structures, r²SCAN+rVV10 converged them, and any other method is a single point on those. This sort of step missed our check against measurements. Against 4 measured apparent activation energies, of silanes with silica's OH and of water with Al–CH₃, with zero-point terms added, r²SCAN+rVV10 was off by 0.27 eV on average (31% of their mean size), and too low in 2. On the same structures the error was 0.26 eV (30%) in HSE06-D3(BJ), 0.28 eV (33%) in rev-vdW-DF2, 0.48 eV (56%) in RPBE. Of 5 differences over 0.3 eV between those cases, r²SCAN+rVV10 had the right sign in 3, and was off by 0.45 eV (55%) on average. One reference was measured in supercritical CO₂, and one is our slope through two measured rates. No barrier of a metal precursor, or on a nitride, was checked. As a rough test of energies, one molecule's ligand exchanges in r²SCAN+rVV10 released this share of a whole cycle's measured heat, which includes the film's condensation: 72% for Al₂O₃. These checks, and any counts of repeated searches, are from calculations in our DFT code, another code. On our DFT code's structures for 81 cases, VASP's barriers and energies differed from that code's by a mean 0.016 eV in r²SCAN+rVV10 (1.4% of their mean size), by 0.009 eV or less in HSE06-D3(BJ) and RPBE (under 1%), and by 0.031 eV in rev-vdW-DF2 (3%). In the 38 quickest of 64 cases that were repeated whole, r²SCAN+rVV10's values differed by a median 0.013 eV (1%). But three of those searches ended with another path or site, and had values up to fourfold, or 1.5 eV, apart. RPBE has no dispersion term, so can put a state that dispersion binds, as it does a large adsorbed molecule, far too high. The methods' agreement is therefore also counted without it. A value “on a cluster” is a hybrid's on the slab, corrected to the named method on a cluster that is cut from it, and so isn't independent of that hybrid's."], "members": [{"member": "Al", "r²SCAN+rVV10": 0.74, "CCSD(T) on a cluster": 1.04, "HSE06-D3(BJ)": 0.9, "rev-vdW-DF2": 0.72, "RPBE": 0.94, "ωB97M-V on a cluster": 1.0}, {"member": "Ga", "r²SCAN+rVV10": 1.14, "HSE06-D3(BJ)": 1.27, "rev-vdW-DF2": 1.13, "RPBE": 1.3, "ωB97M-V on a cluster": 1.35}], "agreement": {"margin": 0.03, "all methods but CCSD(T) on a cluster and RPBE and ωB97M-V on a cluster": {"on_each_member's_sign": {"agree": 2, "disagree": 0}, "on_each_pair's_order": {"agree": 1, "disagree": 0}}, "all methods": {"on_each_member's_sign": {"agree": 2, "disagree": 0}, "on_each_pair's_order": {"agree": 1, "disagree": 0}}, "HSE06-D3(BJ) against r²SCAN+rVV10": {"on_each_member's_sign": {"agree": 2, "disagree": 0}, "on_each_pair's_order": {"agree": 1, "disagree": 0}, "mean_difference": 0.145, "mean_absolute_difference_as_percent_of_the_mean_size": 15.4, "mean_absolute_difference_in_changes_between_members_as_percent_of_their_mean_size": 7.5}, "rev-vdW-DF2 against r²SCAN+rVV10": {"on_each_member's_sign": {"agree": 2, "disagree": 0}, "on_each_pair's_order": {"agree": 1, "disagree": 0}, "mean_difference": -0.015, "mean_absolute_difference_as_percent_of_the_mean_size": 1.6, "mean_absolute_difference_in_changes_between_members_as_percent_of_their_mean_size": 2.5}, "RPBE against r²SCAN+rVV10": {"on_each_member's_sign": {"agree": 2, "disagree": 0}, "on_each_pair's_order": {"agree": 1, "disagree": 0}, "mean_difference": 0.18, "mean_absolute_difference_as_percent_of_the_mean_size": 19.1, "mean_absolute_difference_in_changes_between_members_as_percent_of_their_mean_size": 10.0}, "ωB97M-V on a cluster against r²SCAN+rVV10": {"on_each_member's_sign": {"agree": 2, "disagree": 0}, "on_each_pair's_order": {"agree": 1, "disagree": 0}, "mean_difference": 0.235, "mean_absolute_difference_as_percent_of_the_mean_size": 25.0, "mean_absolute_difference_in_changes_between_members_as_percent_of_their_mean_size": 12.5}}}, {"quantity": "the saddle's energy from the gas, in eV", "methods_and_checks": ["Plane-wave PAW DFT on slabs in VASP 6.6.1, with no zero-point terms. A learned potential proposed the structures, r²SCAN+rVV10 converged them, and any other method is a single point on those. This sort of step missed our check against measurements. Against 4 measured apparent activation energies, of silanes with silica's OH and of water with Al–CH₃, with zero-point terms added, r²SCAN+rVV10 was off by 0.27 eV on average (31% of their mean size), and too low in 2. On the same structures the error was 0.26 eV (30%) in HSE06-D3(BJ), 0.28 eV (33%) in rev-vdW-DF2, 0.48 eV (56%) in RPBE. Of 5 differences over 0.3 eV between those cases, r²SCAN+rVV10 had the right sign in 3, and was off by 0.45 eV (55%) on average. One reference was measured in supercritical CO₂, and one is our slope through two measured rates. No barrier of a metal precursor, or on a nitride, was checked. As a rough test of energies, one molecule's ligand exchanges in r²SCAN+rVV10 released this share of a whole cycle's measured heat, which includes the film's condensation: 72% for Al₂O₃. These checks, and any counts of repeated searches, are from calculations in our DFT code, another code. On our DFT code's structures for 81 cases, VASP's barriers and energies differed from that code's by a mean 0.016 eV in r²SCAN+rVV10 (1.4% of their mean size), by 0.009 eV or less in HSE06-D3(BJ) and RPBE (under 1%), and by 0.031 eV in rev-vdW-DF2 (3%). In the 38 quickest of 64 cases that were repeated whole, r²SCAN+rVV10's values differed by a median 0.013 eV (1%). But three of those searches ended with another path or site, and had values up to fourfold, or 1.5 eV, apart. RPBE has no dispersion term, so can put a state that dispersion binds, as it does a large adsorbed molecule, far too high. The methods' agreement is therefore also counted without it. A value “on a cluster” is a hybrid's on the slab, corrected to the named method on a cluster that is cut from it, and so isn't independent of that hybrid's."], "members": [{"member": "Al", "r²SCAN+rVV10": -0.46, "CCSD(T) on a cluster": -0.16, "HSE06-D3(BJ)": -0.32, "rev-vdW-DF2": -0.4, "RPBE": 0.16, "ωB97M-V on a cluster": -0.16}, {"member": "Ga", "r²SCAN+rVV10": -0.04, "HSE06-D3(BJ)": 0.11, "rev-vdW-DF2": 0.05, "RPBE": 0.6, "ωB97M-V on a cluster": 0.24}], "agreement": {"margin": 0.03, "all methods but CCSD(T) on a cluster and RPBE and ωB97M-V on a cluster": {"on_each_member's_sign": {"agree": 1, "disagree": 1}, "on_each_pair's_order": {"agree": 1, "disagree": 0}}, "all methods": {"on_each_member's_sign": {"agree": 0, "disagree": 2}, "on_each_pair's_order": {"agree": 1, "disagree": 0}}, "HSE06-D3(BJ) against r²SCAN+rVV10": {"on_each_member's_sign": {"agree": 1, "disagree": 1}, "on_each_pair's_order": {"agree": 1, "disagree": 0}, "mean_difference": 0.145, "mean_absolute_difference_as_percent_of_the_mean_size": 58.0, "mean_absolute_difference_in_changes_between_members_as_percent_of_their_mean_size": 2.4}, "rev-vdW-DF2 against r²SCAN+rVV10": {"on_each_member's_sign": {"agree": 1, "disagree": 1}, "on_each_pair's_order": {"agree": 1, "disagree": 0}, "mean_difference": 0.075, "mean_absolute_difference_as_percent_of_the_mean_size": 30.0, "mean_absolute_difference_in_changes_between_members_as_percent_of_their_mean_size": 7.1}, "RPBE against r²SCAN+rVV10": {"on_each_member's_sign": {"agree": 0, "disagree": 2}, "on_each_pair's_order": {"agree": 1, "disagree": 0}, "mean_difference": 0.63, "mean_absolute_difference_as_percent_of_the_mean_size": 252.0, "mean_absolute_difference_in_changes_between_members_as_percent_of_their_mean_size": 4.8}, "ωB97M-V on a cluster against r²SCAN+rVV10": {"on_each_member's_sign": {"agree": 1, "disagree": 1}, "on_each_pair's_order": {"agree": 1, "disagree": 0}, "mean_difference": 0.29, "mean_absolute_difference_as_percent_of_the_mean_size": 116.0, "mean_absolute_difference_in_changes_between_members_as_percent_of_their_mean_size": 4.8}}}, {"quantity": "the adsorption energy, in eV", "methods_and_checks": ["Plane-wave PAW DFT on slabs in VASP 6.6.1, with no zero-point terms. A learned potential proposed the structures, r²SCAN+rVV10 converged them, and any other method is a single point on those. This sort of step missed our check against measurements. Against 4 measured apparent activation energies, of silanes with silica's OH and of water with Al–CH₃, with zero-point terms added, r²SCAN+rVV10 was off by 0.27 eV on average (31% of their mean size), and too low in 2. On the same structures the error was 0.26 eV (30%) in HSE06-D3(BJ), 0.28 eV (33%) in rev-vdW-DF2, 0.48 eV (56%) in RPBE. Of 5 differences over 0.3 eV between those cases, r²SCAN+rVV10 had the right sign in 3, and was off by 0.45 eV (55%) on average. One reference was measured in supercritical CO₂, and one is our slope through two measured rates. No barrier of a metal precursor, or on a nitride, was checked. As a rough test of energies, one molecule's ligand exchanges in r²SCAN+rVV10 released this share of a whole cycle's measured heat, which includes the film's condensation: 72% for Al₂O₃. These checks, and any counts of repeated searches, are from calculations in our DFT code, another code. On our DFT code's structures for 81 cases, VASP's barriers and energies differed from that code's by a mean 0.016 eV in r²SCAN+rVV10 (1.4% of their mean size), by 0.009 eV or less in HSE06-D3(BJ) and RPBE (under 1%), and by 0.031 eV in rev-vdW-DF2 (3%). In the 38 quickest of 64 cases that were repeated whole, r²SCAN+rVV10's values differed by a median 0.013 eV (1%). But three of those searches ended with another path or site, and had values up to fourfold, or 1.5 eV, apart. RPBE has no dispersion term, so can put a state that dispersion binds, as it does a large adsorbed molecule, far too high. The methods' agreement is therefore also counted without it. A value “on a cluster” is a hybrid's on the slab, corrected to the named method on a cluster that is cut from it, and so isn't independent of that hybrid's."], "members": [{"member": "Al", "note": "In its adsorbed state a bond of the surface's own has already changed.", "r²SCAN+rVV10": -1.2, "CCSD(T) on a cluster": -1.19, "HSE06-D3(BJ)": -1.22, "rev-vdW-DF2": -1.12, "RPBE": -0.79, "ωB97M-V on a cluster": -1.16}, {"member": "Ga", "note": "In its adsorbed state a bond of the surface's own has already changed.", "r²SCAN+rVV10": -1.18, "HSE06-D3(BJ)": -1.15, "rev-vdW-DF2": -1.08, "RPBE": -0.7, "ωB97M-V on a cluster": -1.11}], "agreement": {"margin": 0.03, "all methods but CCSD(T) on a cluster and RPBE and ωB97M-V on a cluster": {"on_each_member's_sign": {"agree": 2, "disagree": 0}, "on_each_pair's_order": {"agree": 0, "disagree": 0, "too_close_to_tell": 1}}, "all methods": {"on_each_member's_sign": {"agree": 2, "disagree": 0}, "on_each_pair's_order": {"agree": 0, "disagree": 0, "too_close_to_tell": 1}}, "HSE06-D3(BJ) against r²SCAN+rVV10": {"on_each_member's_sign": {"agree": 2, "disagree": 0}, "on_each_pair's_order": {"agree": 0, "disagree": 0, "too_close_to_tell": 1}, "mean_difference": 0.005, "mean_absolute_difference_as_percent_of_the_mean_size": 2.1, "mean_absolute_difference_in_changes_between_members_as_percent_of_their_mean_size": null}, "rev-vdW-DF2 against r²SCAN+rVV10": {"on_each_member's_sign": {"agree": 2, "disagree": 0}, "on_each_pair's_order": {"agree": 0, "disagree": 0, "too_close_to_tell": 1}, "mean_difference": 0.09, "mean_absolute_difference_as_percent_of_the_mean_size": 7.6, "mean_absolute_difference_in_changes_between_members_as_percent_of_their_mean_size": null}, "RPBE against r²SCAN+rVV10": {"on_each_member's_sign": {"agree": 2, "disagree": 0}, "on_each_pair's_order": {"agree": 0, "disagree": 0, "too_close_to_tell": 1}, "mean_difference": 0.445, "mean_absolute_difference_as_percent_of_the_mean_size": 37.4, "mean_absolute_difference_in_changes_between_members_as_percent_of_their_mean_size": null}, "ωB97M-V on a cluster against r²SCAN+rVV10": {"on_each_member's_sign": {"agree": 2, "disagree": 0}, "on_each_pair's_order": {"agree": 0, "disagree": 0, "too_close_to_tell": 1}, "mean_difference": 0.055, "mean_absolute_difference_as_percent_of_the_mean_size": 4.6, "mean_absolute_difference_in_changes_between_members_as_percent_of_their_mean_size": null}}}, {"quantity": "the reaction energy, in eV", "methods_and_checks": ["Plane-wave PAW DFT on slabs in VASP 6.6.1, with no zero-point terms. A learned potential proposed the structures, r²SCAN+rVV10 converged them, and any other method is a single point on those. This sort of step missed our check against measurements. Against 4 measured apparent activation energies, of silanes with silica's OH and of water with Al–CH₃, with zero-point terms added, r²SCAN+rVV10 was off by 0.27 eV on average (31% of their mean size), and too low in 2. On the same structures the error was 0.26 eV (30%) in HSE06-D3(BJ), 0.28 eV (33%) in rev-vdW-DF2, 0.48 eV (56%) in RPBE. Of 5 differences over 0.3 eV between those cases, r²SCAN+rVV10 had the right sign in 3, and was off by 0.45 eV (55%) on average. One reference was measured in supercritical CO₂, and one is our slope through two measured rates. No barrier of a metal precursor, or on a nitride, was checked. As a rough test of energies, one molecule's ligand exchanges in r²SCAN+rVV10 released this share of a whole cycle's measured heat, which includes the film's condensation: 72% for Al₂O₃. These checks, and any counts of repeated searches, are from calculations in our DFT code, another code. On our DFT code's structures for 81 cases, VASP's barriers and energies differed from that code's by a mean 0.016 eV in r²SCAN+rVV10 (1.4% of their mean size), by 0.009 eV or less in HSE06-D3(BJ) and RPBE (under 1%), and by 0.031 eV in rev-vdW-DF2 (3%). In the 38 quickest of 64 cases that were repeated whole, r²SCAN+rVV10's values differed by a median 0.013 eV (1%). But three of those searches ended with another path or site, and had values up to fourfold, or 1.5 eV, apart. RPBE has no dispersion term, so can put a state that dispersion binds, as it does a large adsorbed molecule, far too high. The methods' agreement is therefore also counted without it. A value “on a cluster” is a hybrid's on the slab, corrected to the named method on a cluster that is cut from it, and so isn't independent of that hybrid's."], "members": [{"member": "Al", "r²SCAN+rVV10": -1.61, "HSE06-D3(BJ)": -1.48, "rev-vdW-DF2": -1.57, "RPBE": -1.25}, {"member": "Ga", "r²SCAN+rVV10": -1.02, "HSE06-D3(BJ)": -0.91, "rev-vdW-DF2": -0.96, "RPBE": -0.74}], "agreement": {"margin": 0.03, "all methods but RPBE": {"on_each_member's_sign": {"agree": 2, "disagree": 0}, "on_each_pair's_order": {"agree": 1, "disagree": 0}}, "all methods": {"on_each_member's_sign": {"agree": 2, "disagree": 0}, "on_each_pair's_order": {"agree": 1, "disagree": 0}}, "HSE06-D3(BJ) against r²SCAN+rVV10": {"on_each_member's_sign": {"agree": 2, "disagree": 0}, "on_each_pair's_order": {"agree": 1, "disagree": 0}, "mean_difference": 0.12, "mean_absolute_difference_as_percent_of_the_mean_size": 9.1, "mean_absolute_difference_in_changes_between_members_as_percent_of_their_mean_size": 3.4}, "rev-vdW-DF2 against r²SCAN+rVV10": {"on_each_member's_sign": {"agree": 2, "disagree": 0}, "on_each_pair's_order": {"agree": 1, "disagree": 0}, "mean_difference": 0.05, "mean_absolute_difference_as_percent_of_the_mean_size": 3.8, "mean_absolute_difference_in_changes_between_members_as_percent_of_their_mean_size": 3.4}, "RPBE against r²SCAN+rVV10": {"on_each_member's_sign": {"agree": 2, "disagree": 0}, "on_each_pair's_order": {"agree": 1, "disagree": 0}, "mean_difference": 0.32, "mean_absolute_difference_as_percent_of_the_mean_size": 24.3, "mean_absolute_difference_in_changes_between_members_as_percent_of_their_mean_size": 13.6}}}]}